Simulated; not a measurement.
{"formula": "In5S5Br", "space_group": "Pmn2_1", "property": "band gap under pressure", "method": {"name": "r²SCAN, from cells of slightly less and more volume with the shape and atoms relaxed, at 0 K", "program": "dft", "known_error": "In our tests of r²SCAN on nine mostly stiff crystals without moments, the gap's dE/d ln V was on average 1.0 eV from the measured one and its dE/dP 7 meV per GPa, though a soft crystal's error per GPa can be many times that."}, "notes": ["The remaining notes are on the crystal's structure and ground state.", "The gap in r²SCAN is typically 20 to 30% too narrow, by our tests."], "caution": "Some of these results are doubtful; see the notes after them.", "structure": {"cell": {"a": 3.954, "b": 9.14, "c": 15.134}, "sites": [["In", "2a", 0, 0.0232, 0], ["In", "2a", 0, 0.3165, 0.0474], ["In", "2a", 0, 0.3822, 0.646], ["In", "2a", 0, 0.6324, 0.8492], ["In", "2a", 0, 0.8969, 0.271], ["S", "2a", 0, 0.0638, 0.4078], ["S", "2a", 0, 0.27, 0.807], ["S", "2a", 0, 0.4434, 0.1973], ["S", "2a", 0, 0.5267, 0.4968], ["S", "2a", 0, 0.8037, 0.1067], ["Br", "2a", 0, 0.8998, 0.7054]], "relaxed_in": "r²SCAN", "starting_structure": "a measured one from the Crystallography Open Database"}, "values": {"gap_slope_with_pressure_meV_per_GPa": -82.3, "gap_slope_with_log_volume_eV": 2.9, "least_direct_gap_slope_with_log_volume_eV": null, "hydrostatic_bulk_modulus_GPa": 35.3}, "ground_state": {"method": "r²SCAN", "program": "dft", "energy_above_hull_meV_per_atom": 6, "band_gap_eV": 1.37, "magnetic_order": "none"}, "notes_on_the_results": {"notes": ["With 2% less and more volume (steps of 0.02 in ln V), and the shape and atoms relaxed, the pressure changes by +0.76 and −0.65 GPa, which is a bulk modulus of 35.3 GPa. Each 1% of volume changes a by 0.16%, b by 0.22% and c by 0.61%.", "The r²SCAN gap changes by −61 meV when squeezed and by +55 meV when stretched, so dE/d ln V is 2.90 eV and dE/dP is −82.3 meV per GPa.", "The least direct gap changes by −30 meV when squeezed and by +19 meV when stretched. Those make no single slope. The squeezed side alone gives a dE/d ln V of 1.48 eV and the stretched side 0.94, and neither counts as a result."]}, "run_times": {"this_property": ["r²SCAN relaxation in a fixed cell, 6 runs (22 atoms, 72 k-points): from 19 s (1 step) to 59 s (8 steps) on 16 vCPUs (AMD EPYC), summing to 4.3 min.", "r²SCAN single point with band energies, 3 runs (22 atoms): from 13 s (20 k-points, bands at 30 k-points) to 24 s (20 k-points, bands at 47 k-points) on 16 vCPUs (AMD EPYC), summing to 58 s.", "Together these used 84 vCPU-minutes."]}}